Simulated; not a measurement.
{"formula": "Rh2IrAl3", "space_group": "P4/mmm", "property": "Bader charges", "method": {"name": "r²SCAN, with Bader's analysis of the density", "program": "our DFT code", "known_error": "In our tests on over 100 crystals, our DFT code's and VASP's mean charges of an element differed by 0.01 e in the median, and by about 0.3 e at most, in perchlorates, where our DFT code's match a calculation with all the electrons."}, "notes": ["Sites are numbered by element in the order of the structure's list, and are given only where an element's atoms differ by 0.05 e or more.", "A Bader charge is not an oxidation state: in a salt it's usually smaller, and in an alloy it also counts how the atoms share the space.", "Our own script averages the atoms' charges, and gives any maximum of the density on a bond between two like atoms of a non-metal or metalloid to those atoms.", "Electrons between the atoms, as in an electride, count as an atom's unless the density has a maximum there.", "The values leave out spin–orbit coupling."], "structure": {"cell": {"a": 2.981, "c": 8.956}, "sites": [["Rh", "2g", 0, 0, 0.3341], ["Ir", "1a", 0, 0, 0], ["Al", "1d", 0.5, 0.5, 0.5], ["Al", "2h", 0.5, 0.5, 0.1689]], "relaxed_in": "r²SCAN", "starting_structure": "a calculated one from the Alexandria database"}, "values": {"mean_charges_e": {"Rh": -2.05, "Ir": -2.4, "Al": 2.17}, "charges_of_unlike_sites_e": {"Al1": 2.1, "Al2": 2.2}, "mean_basin_volumes_Å3": {"Rh": 21.2, "Ir": 23.2, "Al": 4.7}}, "ground_state": {"method": "r²SCAN", "program": "our DFT code", "energy_above_hull_meV_per_atom": 1, "magnetic_order": "none"}, "run_times": {"this_property": ["Our DFT code, r²SCAN single point with Bader charges (6 atoms, 1,152 k-points): 10 s on 4 vCPUs (AMD EPYC)."]}}